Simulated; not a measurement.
{"formula": "SnS2", "space_group": "P-3m1", "property": "core-level binding energy in X-ray photoemission", "of": {"line": "S 2p3/2"}, "method": {"name": "HSE06 without the valence electrons' spin–orbit coupling, with a core electron taken out of one atom in a supercell of 54 atoms, and the valence electrons relaxed (ΔSCF)", "program": "dft", "known_error": "In our tests without moments, this calculation in HSE06 missed 25 measured lines of B to Ti by 0.45 eV on average, mostly on the low side."}, "notes": ["The hole leaves the supercell charged. The DFT code adds 0.28 eV for its periodic images, with the electrons' permittivity of 5.2 to 7.5 that it gives in r²SCAN.", "Counted from the valence band's top, an energy tells as much of that top as of the atom's charge, and a spectrum that is counted from the Fermi level would lie higher.", "The energies are the calculation's own, with no measured line to set their scale. In the supercell, the DFT code's search for a lower state of the electrons was off. Satellites, vibrations and surfaces are left out.", "The remaining notes are on the crystal's structure and ground state.", "The gap in r²SCAN+rVV10 is typically 20 to 30% too narrow, by our tests."], "values": {"binding_energy_from_the_valence_band_top_eV": 159.71, "counted_from": "the valence band's top"}, "structure": {"cell": {"a": 3.661, "c": 5.965}, "sites": [["Sn", "1a", 0, 0, 0], ["S", "2d", "1/3", "2/3", 0.2455]], "relaxed_in": "r²SCAN+rVV10", "starting_structure": "a measured one from the Crystallography Open Database"}, "ground_state": {"method": "r²SCAN+rVV10", "program": "dft", "energy_above_hull_meV_per_atom": 0, "magnetic_order": "none"}, "notes_on_the_results": {"notes": ["The same calculation in plain r²SCAN gives 162.11 eV. Part of that difference is the core's own, and alike in all of the element's crystals."]}, "run_times": {"this_property": ["HSE06 single point (3 atoms, 196 k-points): 8 s on 16 vCPUs (AMD EPYC).", "r²SCAN DFPT permittivity and Born charges with their ground state (3 atoms, 288 k-points, 288-point k-mesh for the field's response in a reduced basis): 85 s on 4 vCPUs (Intel Xeon).", "pydefect, image-charge correction: 1 s on 4 vCPUs (AMD EPYC).", "HSE06 ΔSCF core-level binding energy from a ground state and a spin-polarised core-hole run (54 atoms, 9 k-points): 7.3 min on 32 vCPUs (AMD EPYC).", "r²SCAN+rVV10 single point (3 atoms, 162 k-points): 5 s on 4 vCPUs (Intel Xeon).", "r²SCAN single point (3 atoms, 162 k-points): 4 s on 4 vCPUs (Intel Xeon).", "r²SCAN ΔSCF core-level binding energy from a ground state and a spin-polarised core-hole run (54 atoms, 9 k-points): 36 s on 16 vCPUs (AMD EPYC).", "Together these used 4.2 vCPU-hours."]}}